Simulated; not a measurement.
{"formula": "Pt2PdAl", "space_group": "Fmmm", "property": "electric field gradients and quadrupole couplings", "method": {"name": "r²SCAN", "program": "our DFT code", "known_error": "These runs use's own PAW data, which differ from the ground state's."}, "notes": ["The gradients are for atoms at rest. Vzz is the tensor's principal value of largest size. A coupling is the size of eQVzz/h, for the isotope's tabulated quadrupole moment Q (Stone, IAEA, INDC(NDS)-0833, 2021). A site's number counts its element's sites in the structure's order.", "Spin–orbit coupling is left out, which can move the gradients at and beside Pt. In our tests it moved some heavy elements' by next to nothing, and Bi's in Bi₂Se₃ by over half."], "caution": "Some of these results are doubtful; see the notes after them.", "values": {"sites": {"Pt1": {"Vzz_1e21_V_per_m2": -11.6, "asymmetry": 0.06, "Vzz_axis": "along c"}, "Pt2": {"Vzz_1e21_V_per_m2": -9.04, "asymmetry": 0.5, "Vzz_axis": "along a"}, "Pd": {"Vzz_1e21_V_per_m2": 4.92, "asymmetry": 0.88, "isotope": "105Pd", "quadrupole_coupling_size_MHz": 78.6, "highest_NQR_line_MHz": 21.2}, "Al": {"Vzz_1e21_V_per_m2": -1.33, "asymmetry": 0.41, "isotope": "27Al", "quadrupole_coupling_size_MHz": 4.72, "highest_NQR_line_MHz": 1.37}}}, "structure": {"cell": {"a": 7.648, "b": 7.71, "c": 7.958}, "sites": [["Pt", "8f", 0.25, 0.25, 0.25], ["Pt", "8h", 0, 0.2044, 0], ["Pd", "8g", 0.2987, 0, 0], ["Al", "8i", 0, 0, 0.2477]], "relaxed_in": "r²SCAN", "starting_structure": "a calculated one from the Alexandria database"}, "ground_state": {"method": "r²SCAN", "program": "our DFT code", "energy_above_hull_meV_per_atom": 3, "magnetic_order": "none"}, "notes_on_the_results": {"notes": ["By Löwdin's projections in our DFT code, Pt1's d orbitals hold 9.03 electrons, and dxy + dx²−y² − (dxz + dyz)/2 − dz² is +0.02, with z along the axis of Vzz; Pt2's d orbitals hold 9.02 electrons, and dxy + dx²−y² − (dxz + dyz)/2 − dz² is −0.02, with z along the axis of Vzz. These counts move charge from anions to cations, so they compare only between sites with like neighbours, and to about 0.03 electron. A positive imbalance makes Vzz more positive, but uneven p orbitals, which aren't counted, often outweigh it.", "The gradient at Pt1, Pt2 and Pd is what is left of large parts that cancel. In our repeats of gradients over 0.3 × 10²¹ V/m² that passed our other checks, our DFT code's and VASP's sizes differed by over a quarter at 3 of 36 sites of Pd.", "At Pd and Al, a coarser mesh of k-points may change the gradient by up to a quarter, or by 0.04 × 10²¹ V/m² where it is small.", "We haven't compared a gradient at Pt1 and Pt2 with measurement, so the known error doesn't cover it.", "Where the asymmetry is near 1, Vzz's sign and axis say little."]}, "run_times": {"this_property": ["Our DFT code, r²SCAN single point with electric field gradients (8 atoms, 15×15×15 k-mesh): 72 s on 4 vCPUs (Intel Xeon).", "Our DFT code, r²SCAN single point with electric field gradients on a coarser k-mesh as a check (8 atoms, 12×12×12 k-mesh): 34 s on 4 vCPUs (Intel Xeon).", "Our DFT code, r²SCAN single point (8 atoms, 9×9×9 k-mesh): 26 s on 4 vCPUs (AMD EPYC).", "Together these used 8.8 vCPU-minutes."]}}